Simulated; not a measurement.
{"formula": "Cs2MnI5", "space_group": "P4/mmm", "property": "magnetic ground state among collinear orders", "method": {"name": "r²SCAN+U+rVV10 (U = 1.7 eV on Mn)", "program": "dft", "known_error": "On oxides and halides with a U in our tests, it told rightly whether a magnet has a net moment or is an antiferromagnet in 158 of 184, missed measured ordered moments by 0.3 μB on average, and gave an order to 10 of 11 that really have none. Its competing phases and elements may have used any of our builds. Put on one zero, their energies agreed within 0.13 meV per atom in nine of ten, but about one magnetic run in fifty ended in another state."}, "notes": ["The moments are spins alone, and a site's is that within a sphere whose radius is about 0.4 of its atom's shortest bond.", "A label such as I2 counts that element's sites, in the structure's order.", "The values with spin–orbit coupling rest on a further run, with no atom moved and the spins started along c. All the others leave it out.", "The polarisation is averaged over about 0.1 eV.", "Moments that are too large can reverse the polarisation's sign, as they do in iron."], "caution": "Some of these results are doubtful; see the notes after them.", "values": {"magnetic_order": "ferromagnetic", "kind_of_order_is_decided_in_this_method": true, "net_moment_μB_per_formula_unit": 4.05, "magnetisation_T": 0.13, "site_moments_μB": {"Mn": 4.39, "I2": -0.09}, "spin_polarisation_at_fermi_level_percent": 62, "with_spin_orbit": {"sizes_of_spin_moments_μB": {"Mn": 4.4}, "net_spin_moment_μB_per_formula_unit": 4.16}, "without_it_on_the_same_k_points": {"sizes_of_spin_moments_μB": {"Mn": 4.39}, "net_spin_moment_μB_per_formula_unit": 4.09}, "list_of_orders": [{"order": "parallel spins", "energy_meV_per_magnetic_atom": 0}, {"order": "spins opposed in half of the Mn–Mn pairs at 5.74 Å and none at 7.96 Å", "energy_meV_per_magnetic_atom": 26}, {"order": "spins opposed in none of the Mn–Mn pairs at 5.74 Å and half at 7.96 Å", "energy_meV_per_magnetic_atom": 33}, {"order": "spins opposed in all of the Mn–Mn pairs at 5.74 Å and none at 7.96 Å", "energy_meV_per_magnetic_atom": 35}]}, "structure": {"cell": {"a": 7.944, "c": 5.752}, "sites": [["Cs", "2e", 0, 0.5, 0.5], ["Mn", "1a", 0, 0, 0], ["I", "1b", 0, 0, 0.5], ["I", "4j", 0.2498, 0.2498, 0]], "relaxed_in": "r²SCAN+U+rVV10 (U = 1.7 eV on Mn)", "starting_structure": "a calculated one, made by putting other elements into a structure from the Materials Project or the Crystallography Open Database and relaxing it with the learned potential PET-OMat"}, "ground_state": {"method": "r²SCAN+U+rVV10", "program": "dft", "energy_above_hull_meV_per_atom": 75}, "notes_on_the_results": {"notes": ["By their coarse meshes of k-points, the list's energies can be several meV off.", "The pairs that I bridges at over 140° are Mn–I–Mn at 5.75 Å (180°).", "This is the lowest state found from nine collinear starts. The list's distances and energies, per Mn, are from rougher runs with fewer k-points, on the structure relaxed from parallel spins. With the two compared states relaxed and with the full k-points, the best other state (spins opposed in all of the pairs at 5.74 Å and none at 7.96 Å) lies 10.1 meV per Mn higher. The list leaves out further states, from +46 up.", "The best other state, which lay at +35 meV per Mn in the rougher runs, has relaxed into a structure that differs from the ground state's by a strain of up to 2.0%. A start with parallel spins that is relaxed from there reaches no clearly lower form.", "The electrons with a U may settle in several states, and this is the lowest that a search found in this cell.", "The minority spin has a gap of 2.66 eV, with the Fermi level within 0.05 eV of its lower edge.", "The crystal comes out as a metal with its U, which suits insulators: a U favours moments, and an order of charges or orbitals that would open a gap can be missed."]}}